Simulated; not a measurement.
{"formula": "C17H13ClCuN4O4", "space_group": "P-1", "property": "relaxed structure and formation energy", "method": {"name": "r²SCAN+rVV10", "program": "dft", "known_error": "On molecular and organic crystals with hydrogen in our tests, none with a Hubbard U, it put 14 formation energies 0.1 eV per atom below their measured enthalpies, and made volumes 5% too small, on average. Its competing phases and elements may have used any of our builds. Put on one zero, their energies agreed within 0.13 meV per atom in nine of ten, but about one magnetic run in fifty ended in another state."}, "notes": ["The hull is built from a list of measured and predicted phases of these elements, in the same method. Most of those were relaxed by a learned potential and then loosely by DFT, which in a few left the potential's cell as it was.", "In our tests the cohesive energies of 22 transition metals missed by 0.4 eV per atom on average, and a compound carries its elements' errors in proportion.", "The formation energy leaves out zero-point energy, which matters with so much hydrogen, and in our tests those of compounds rich in N–H bonds lay 0.06 to 0.19 eV per atom below their measured enthalpies.", "The cohesive energy is relative to free atoms, and not to free molecules.", "An organic compound can lie far above the hull and still keep, since its bonds change only over high barriers.", "The groups are judged by their atoms' distances, and leave out bonds to metals.", "A label such as C1 counts that element's sites, in the structure's order.", "The formation energy is relative to fcc Cu, graphite, O₂ molecules, N₂ molecules, H₂ molecules and Cl₂ molecules.", "Our list of phases has no other structure of this formula, so none was compared.", "r²SCAN binds monovalent Cu in oxides too weakly against divalent Cu and the metal, by about 0.1 eV for each Cu atom in our test against measurement. So it makes Cu₂O unstable against CuO and Cu, though the real one is stable. r²SCAN binds monovalent Cu in halides too weakly against divalent Cu and the metal, by 0.3 to 0.5 eV for each Cu atom in our tests against measurement. So it makes the real CuCl, CuBr and CuI unstable, and halides with less Cu too stable.", "Without a U, the gap in r²SCAN+rVV10 of a compound with moments on an open d shell can be several times too narrow.", "r²SCAN+rVV10 can choose the wrong magnetic order, or give one to a crystal that really has none."], "caution": "Some of these results are doubtful; see the notes after them.", "values": {"formation_energy_eV_per_atom": -0.163, "energy_above_hull_meV_per_atom": 300, "cohesive_energy_eV_per_atom": 5.1, "band_gap_eV": 1.38, "gap_is_direct": true, "least_direct_gap_eV": 1.38, "density_g_per_cm3": 1.81, "volume_Å3_per_atom": 9.99, "magnetic_order": "ferromagnetic", "kind_of_order_is_decided_in_this_method": false, "net_moment_μB_per_formula_unit": 1.0, "covalent_groups_of_non_metals_per_formula_unit": {"C7H4NO4": 1, "C10H9N3": 1}, "dimensions_of_bonding": 0, "is_polar": false, "nearest_neighbours_Å": {"N–H": 1.03, "C–H": 1.08, "O–N": 1.23, "C–O": 1.26, "C–N": 1.34, "C–C": 1.37, "Cu–N": 1.94, "H–Cl": 2.12}, "neighbours": {"Cu": "2 N at 1.94 and 1.95 Å, 2 O at 2.00 and 2.10 Å and 1 Cl at 2.48 Å [distorted CuN₂O₂Cl square pyramid]", "C1": "2 O at 1.26 and 1.27 Å (119° apart) and 1 C at 1.48 Å", "C2, C4, C6, C7, C8, C9, C10, C11, C12 and C15": "1 H at 1.08 to 1.09 Å and 2 C at 1.37 to 1.41 Å (C–C–C 118 to 120°)", "C3 and C17": "1 H at 1.08 Å, 1 N at 1.35 Å and 1 C at 1.37 to 1.38 Å (N–C–C 123°)", "C5": "3 C (1 at 1.39, 1 at 1.40 and 1 at 1.48 Å)", "C13 and C16": "2 N at 1.34 to 1.37 Å and 1 C at 1.41 Å", "C14": "2 C at 1.39 Å and 1 N at 1.46 Å", "O1 and O2": "1 C at 1.26 to 1.27 Å and 1 Cu at 2.00 to 2.10 Å (C–O–Cu 86 to 90°)", "O3 and O4": "1 N at 1.23 Å", "N1 and N3": "2 C at 1.34 to 1.35 Å (119° apart) and 1 Cu at 1.94 to 1.95 Å", "N2": "2 O at 1.23 Å (124° apart) and 1 C at 1.46 Å", "N4": "1 H at 1.03 Å and 2 C at 1.37 Å (C–N–C 133°)", "H1, H2, H3, H4, H5, H6, H7, H8, H9, H11, H12 and H13": "1 C at 1.08 to 1.09 Å", "H10": "1 N at 1.03 Å, facing 1 Cl at 2.12 Å (N–H···Cl 169°)", "Cl": "1 H at 2.12 Å (bonded to another atom) and 1 Cu at 2.48 Å"}, "shortest_distances_of_other_pairs_Å": {"Cu–C": 2.38}, "lowest_mixture_of_other_formulas": [{"formula": "C", "share_of_atoms": 0.384}, {"formula": "NH4CH2O2N", "space_group": "Ibam", "share_of_atoms": 0.241, "formation_energy_eV_per_atom": -0.731, "structure_is_from": "the Materials Project"}, {"formula": "NH4HCO3", "space_group": "Pccn", "share_of_atoms": 0.188, "formation_energy_eV_per_atom": -0.965, "structure_is_from": "the Materials Project"}, {"formula": "NH4Cl", "space_group": "P-43m", "share_of_atoms": 0.15, "formation_energy_eV_per_atom": -0.706, "structure_is_from": "the Materials Project"}, {"formula": "Cu", "share_of_atoms": 0.025}, {"formula": "N2", "space_group": "P4_2/mnm", "share_of_atoms": 0.013, "formation_energy_eV_per_atom": -0.047, "structure_is_from": "the Materials Project"}], "energy_above_that_mixture_meV_per_atom": 300}, "structure": {"cell": {"a": 8.789, "b": 8.982, "c": 10.923, "alpha": 103.15, "beta": 104.21, "gamma": 97.13}, "sites": [["Cu", "2i", 0.2351, 0.0765, 0.2743], ["C", "2i", 0.0248, 0.1512, 0.132], ["C", "2i", 0.0811, 0.6434, 0.3234], ["C", "2i", 0.0956, 0.7871, 0.2987], ["C", "2i", 0.11, 0.651, 0.9569], ["C", "2i", 0.1178, 0.8013, 0.9412], ["C", "2i", 0.2112, 0.7679, 0.6536], ["C", "2i", 0.2191, 0.5833, 0.3608], ["C", "2i", 0.2473, 0.6035, 0.0157], ["C", "2i", 0.2628, 0.9071, 0.9872], ["C", "2i", 0.2657, 0.91, 0.6366], ["C", "2i", 0.3201, 0.6747, 0.6912], ["C", "2i", 0.3651, 0.6705, 0.3734], ["C", "2i", 0.3718, 0.8176, 0.3485], ["C", "2i", 0.3908, 0.7096, 0.0566], ["C", "2i", 0.4007, 0.8604, 0.0443], ["C", "2i", 0.4303, 0.9572, 0.6556], ["C", "2i", 0.4797, 0.7291, 0.7102], ["O", "2i", 0.0066, 0.0255, 0.1662], ["O", "2i", 0.163, 0.2347, 0.1673], ["O", "2i", 0.3337, 0.2536, 0.8702], ["O", "2i", 0.4731, 0.4596, 0.8516], ["N", "2i", 0.2383, 0.8734, 0.3103], ["N", "2i", 0.4614, 0.3376, 0.8842], ["N", "2i", 0.465, 0.1325, 0.3076], ["N", "2i", 0.4795, 0.0988, 0.6357], ["H", "2i", -0.0077, 0.8383, 0.2687], ["H", "2i", -0.0038, 0.5711, 0.9192], ["H", "2i", 0.0363, 0.4178, 0.6841], ["H", "2i", 0.0836, 0.7305, 0.6354], ["H", "2i", 0.1846, 0.9852, 0.6068], ["H", "2i", 0.2128, 0.4708, 0.382], ["H", "2i", 0.2453, 0.4868, 0.0275], ["H", "2i", 0.265, 0.0239, 0.9752], ["H", "2i", 0.2838, 0.5618, 0.7053], ["H", "2i", 0.3864, 0.1492, 0.5962], ["H", "2i", 0.4299, 0.3368, 0.2588], ["H", "2i", 0.4763, 0.6307, 0.4041], ["H", "2i", 0.5153, 0.9384, 0.081], ["Cl", "2i", 0.201, 0.2316, 0.4818]], "relaxed_in": "r²SCAN+rVV10", "before_relaxation": {"source": "a measured one from the Crystallography Open Database", "space_group": "P-1", "cell": {"a": 8.87, "b": 9.085, "c": 11.23, "alpha": 102.67, "beta": 105.34, "gamma": 96.72}, "sites": [["Cu", "2i", 0.2329, 0.0782, 0.2748], ["C", "2i", 0.0245, 0.1524, 0.1326], ["C", "2i", 0.078, 0.6485, 0.3211], ["C", "2i", 0.0934, 0.7898, 0.2967], ["C", "2i", 0.1109, 0.652, 0.9578], ["C", "2i", 0.1193, 0.7995, 0.9414], ["C", "2i", 0.2133, 0.7764, 0.6506], ["C", "2i", 0.2149, 0.588, 0.36], ["C", "2i", 0.2478, 0.6044, 0.0182], ["C", "2i", 0.2634, 0.9033, 0.9869], ["C", "2i", 0.2687, 0.9151, 0.6332], ["C", "2i", 0.3212, 0.6834, 0.6905], ["C", "2i", 0.3602, 0.6723, 0.3738], ["C", "2i", 0.368, 0.8186, 0.3489], ["C", "2i", 0.3901, 0.7083, 0.0591], ["C", "2i", 0.401, 0.857, 0.0461], ["C", "2i", 0.4329, 0.9605, 0.6538], ["C", "2i", 0.4794, 0.735, 0.7104], ["O", "2i", 0.0053, 0.0288, 0.1663], ["O", "2i", 0.1611, 0.2345, 0.1668], ["O", "2i", 0.3346, 0.2565, 0.8634], ["O", "2i", 0.474, 0.4624, 0.8512], ["N", "2i", 0.2358, 0.8753, 0.3095], ["N", "2i", 0.4619, 0.3401, 0.8805], ["N", "2i", 0.4631, 0.1289, 0.3077], ["N", "2i", 0.4833, 0.1001, 0.634], ["H", "2i", 0.0017, 0.8292, 0.2699], ["H", "2i", 0.0135, 0.5848, 0.9284], ["H", "2i", 0.0217, 0.4061, 0.688], ["H", "2i", 0.1049, 0.7444, 0.636], ["H", "2i", 0.1984, 0.9786, 0.6079], ["H", "2i", 0.2077, 0.4918, 0.3763], ["H", "2i", 0.2439, 0.5063, 0.0306], ["H", "2i", 0.2671, 0.0028, 0.9777], ["H", "2i", 0.2864, 0.5891, 0.7032], ["H", "2i", 0.4068, 0.1453, 0.6053], ["H", "2i", 0.4487, 0.3262, 0.2624], ["H", "2i", 0.4527, 0.6336, 0.3993], ["H", "2i", 0.4984, 0.9242, 0.0763], ["Cl", "2i", 0.206, 0.2333, 0.4755]]}}, "measured": ["Measured at 123 K: a = 8.870 Å, b = 9.085 Å, c = 11.230 Å, α = 102.67°, β = 105.34° and γ = 96.72° (Okabe et al., Acta Crystallographica E, 2007; COD 2214877). The relaxed volume is 4.5% smaller. In the measured cell, the relaxed fractional coordinates put every atom but H within 0.10 Å of its measured place, and every H within 0.26 Å. A measured place of H is often rough, above all where it was found with X-rays, which hardly see H and put it too near the atom that it is bonded to."], "notes_on_the_results": {"notes": ["DFT reaches this structure both by itself and after a learned potential has taken the relaxation's first steps. No distortion of lower symmetry was looked for, except any that an order of spins or orbitals brings, so the crystal may be unstable against one.", "The lowest orders that were compared lie within 1 meV per magnetic atom of each other, so in this method the crystal would order only below about 10 K, if at all, unless other pairs of spins couple more strongly.", "The strongest bonds, judged by their lengths, form separate CuC₁₇O₄N₄H₁₃Cl groups, and the shortest contact between those is H–Cl at 2.12 Å. Between atoms other than H it is O–N at 2.92 Å.", "The magnetic order is undecided, since the lowest states are too close to rank with confidence.", "The gap depends on the order: in r²SCAN+rVV10 and on the same k-points, another state, with opposed spins and no net moment, has a gap that is 0.07 eV wider.", "The band gap is direct, at the zone-boundary point k = (0.5, 0.5, −0.5). Both edges of the gap belong to the minority spin. The conduction bands are as low at a point near k = (0.27, 0.26, −0.51), to within 0.01 eV. Here k is in the reciprocal axes of the conventional cell."]}, "run_times": {"relaxation_and_ground_state": ["The learned potential PET-MAD, first guess at the structure, which DFT may not use (80 atoms): 55 s on 4 vCPUs (AMD EPYC).", "r²SCAN+rVV10 single point, 25 runs: from 12 s (80 atoms, 12 k-points, spin-polarised, light settings) to 46 s (160 atoms, 6 k-points, spin-polarised, light settings) on 16 vCPUs (Intel Xeon), summing to 12 min.", "r²SCAN+rVV10 relaxation, 5 runs (80 atoms, spin-polarised): from 35 s (18 k-points, 2 steps) to 2.4 min (12 k-points, 14 steps) on 16 vCPUs (Intel Xeon), summing to 7.5 min.", "r²SCAN+rVV10 single point with band energies, 2 runs (80 atoms, 64 k-points, spin-polarised): 2.5 min (bands at 69 k-points) and 3.0 min (bands at 47 k-points) on 16 vCPUs (Intel Xeon).", "Together these used 6.8 vCPU-hours."]}}